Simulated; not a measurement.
{"formula": "V2GaC", "space_group": "R3m", "property": "Bader charges", "method": {"name": "r²SCAN, with Bader's analysis of the density", "program": "our DFT code", "known_error": "In our tests on over 100 crystals, our DFT code's and VASP's mean charges of an element differed by 0.01 e in the median, and by about 0.3 e at most, in perchlorates, where our DFT code's match a calculation with all the electrons."}, "notes": ["Sites are numbered by element in the order of the structure's list, and are given only where an element's atoms differ by 0.05 e or more.", "A Bader charge is not an oxidation state: in a salt it's usually smaller, and in an alloy it also counts how the atoms share the space.", "Our own script averages the atoms' charges, and gives any maximum of the density on a bond between two like atoms of a non-metal or metalloid to those atoms.", "Electrons between the atoms, as in an electride, count as an atom's unless the density has a maximum there."], "caution": "The crystal's structure or ground state is in some doubt; see the notes after the results.", "structure": {"cell": {"a": 2.898, "c": 19.384}, "sites": [["V", "3a", 0, 0, 0], ["V", "3a", 0, 0, 0.2184], ["Ga", "3a", 0, 0, 0.4417], ["C", "3a", 0, 0, 0.6095]], "relaxed_in": "r²SCAN", "starting_structure": "a calculated one from the Alexandria database"}, "values": {"mean_charges_e": {"V": 1.18, "Ga": -0.59, "C": -1.77}, "charges_of_unlike_sites_e": {"V1": 1.21, "V2": 1.15}, "mean_basin_volumes_Å3": {"V": 9.6, "Ga": 17.5, "C": 10.3}}, "ground_state": {"method": "r²SCAN", "program": "our DFT code", "energy_above_hull_meV_per_atom": 15, "magnetic_order": "none"}, "notes_on_the_results": {"notes": ["The remaining notes are on the crystal's structure and ground state.", "The crystal lies 15 meV per atom above another structure of this formula, one from the Materials Project in space group P6_3/mmc."]}, "run_times": {"this_property": ["Our DFT code, r²SCAN single point with Bader charges (4 atoms, 5,488 k-points): 30 s on 4 vCPUs (AMD EPYC)."]}}